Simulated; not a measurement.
{"step": "MoNF2* + H* → MoNF* + HF*", "face": "β-Mo₂N(001)", "about": "Part of a network of reactions for the thermal atomic layer deposition of Mo2N on itself. The slab was cut from the crystal at rev-vdW-DF2's lattice (a = 4.244, c = 7.987 Å), and is 10.3 Å thick, with its lowest 67% of atoms held and Mo and N outermost. In rev-vdW-DF2 it had the lowest surface energy of 12 endings with the film's own formula, of 8 low-index faces that aren't polar, each in its smallest cell. In rev-vdW-DF2's tests of this slab with Cl, CO and an adatom, a finer k-mesh than the energies' moved an energy of adsorption by up to 0.03 eV (1.3%), a wider cell (where the site was the same) by 0.01 eV (0.4%), and more held layers by 0.01 eV (0.6%), where the percentages are of those energies' mean size. In rev-vdW-DF2 3.5% of the bulk crystal's phonon modes are imaginary, down to 125i cm⁻¹, so it may distort, though this slab didn't. By that functional's static energies this ending would take up more N wherever the film is stable, so a lone fragment here binds to a face that would probably be partly covered. Vibrations are taken on a rigid slab, so by the reduced mass the stretch of a bond to one of its N, other than H's, can be a quarter or more too low. The film is taken to be this form of the crystal, though it may grow in another, or be amorphous.", "method": "Plane-wave PAW DFT in our DFT code. rev-vdW-DF2 made the structures and vibrations, from starts that learned potentials proposed, and r²SCAN+rVV10, optB88-vdW and RPBE are single points on those structures. optB88-vdW is close kin to rev-vdW-DF2, so their agreement shows little, and RPBE has no dispersion, so it binds large fragments too weakly. A star marks what is adsorbed. Each fragment is alone in its cell on a clean face, where a film that grows is crowded and rough. Energies are electronic, with no zero-point energy unless they say so. The slab is Mo72N36, with its lowest 72 atoms held, in a cell of 1.08 nm² by 27.5 Å, with a dipole correction. Its k-mesh is 2×2 shifted for structures and 3×3 shifted for energies, which are extrapolated from a Gaussian smearing of 0.2 eV. Each energy had a search for lower electronic states. rev-vdW-DF2's also tested for a magnet, and the other methods have spin only where it found one. Wavenumbers are with the slab held still, so by the reduced mass the stretch of a bond to one of its atoms is too low, by up to about half where that atom is much the lighter. Reactants and products are each at their lowest found, and apart, from runs that aren't among those timed here. Atoms count as bonded within 1.22 times the sum of their covalent radii plus 0.1 Å, and hollows of different stacking aren't told apart.", "search": "The learned potential PET-MAD began 18 scans and 40 guesses with the bonds half made, and refined the lowest, which it also tried at 24 other places. Another learned potential climbed from 32 copies of the lowest tops. DFT tried 4 of the lowest paths, and a lower one may exist. Moves between sites and conformers are taken to be faster than the step. One calculator jumped between all these structures, which is the likely cause of any warning on its trajectory's energy.", "known_errors": ["Against 15 barriers of small molecules on Ru, Rh, Ir and NiAl, derived from measurements (three are those of functionals that match molecular beams, one of them RPBE), the mean absolute error was 0.41 eV (46% of the mean size) in rev-vdW-DF2, 0.50 (55%) in r²SCAN+rVV10, 0.35 (39%) in optB88-vdW and 0.16 (18%) in RPBE. On average rev-vdW-DF2 put the 7 from the gas 0.56 eV (77%) too low, the 5 splittings on the surface 0.29 eV (31%) too low and the 3 recombinations 0.28 eV (22%) too high. In rev-vdW-DF2, 29 differences between them of over 0.2 eV (0.87 on average) were 58% off, and 86% had the right sign. So rev-vdW-DF2 missed our pass mark (0.2 eV and 25%, with differences under 50% off and 85% right in sign). RPBE met it. Trends between faces are barely tested. No measured case had a halogen, a precursor or a large ligand, or was on Mo or a silicide.", "In all 26 whole reactions that were checked against tabulated enthalpies (of metal halides, carbonyls and RuO₄), all four methods put the way from the gaseous precursor to the film too far uphill, by a mean 1.6 to 1.9 eV a molecule (47% to 57% of the mean size). Their spread doesn't show this error, and how it's shared among the steps is unknown.", "A random 162 steps were searched again on PET-MAD alone, about three times as hard and from another seed. In rev-vdW-DF2 its top was over 0.1 eV lower (about 14% of a typical barrier) in 24, and that much higher in 11. Only 10 of the lower ones were converged saddles that lead to the products, and those were at most 0.5 eV lower.", "As a test of the program alone, VASP made r²SCAN+rVV10 single points on the same structures for 1099 steps of smaller fragments without spin. Its barriers differed from our DFT code's by a mean 0.004 eV (0.6% of their mean size), and by at most 0.03."], "outcome": "The top is a saddle that was converged on DFT's forces, with a negative curvature along its mode. DFT relaxations from its two sides gave the structures before and after it. Those could stop at 0.05 eV/Å, so either may be a shelf and no true minimum.", "top_above_the_reactants_eV": {"rev-vdW-DF2": 1.78, "r²SCAN+rVV10": 1.91, "optB88-vdW": 1.83, "RPBE": 1.69, "range": "0.22 eV, 12% of their mean size (0.13 eV without RPBE)"}, "reaction_energy_eV": {"rev-vdW-DF2": 1.42, "r²SCAN+rVV10": 1.55, "optB88-vdW": 1.46, "RPBE": 1.23, "range": "0.32 eV, 23% of their mean size (0.13 eV without RPBE)", "signs": "agree"}, "rates": {"about": "By transition-state theory, at kT/h over the highest in free energy of the top and the two sides, with no tunnelling, diffusion or count of equivalent paths. Where two fragments meet, a constant is per site, and is to be multiplied by both coverages. The adsorbate's atoms vibrate harmonically on a rigid slab, with imaginary modes and those under 50 cm⁻¹ raised to that, which understates the entropy of what is loosely bound.", "°C": [200, 300, 400], "forward": {"rev-vdW-DF2_zero_point_change_to_the_top_eV": -0.06, "rev-vdW-DF2_prefactor_over_the_top_at_300_°C_per_s": "5.1e+13", "log10_rate_constant_per_s": {"rev-vdW-DF2": [-4.7, -1.4, 0.9], "r²SCAN+rVV10": [-6.0, -2.5, -0.1], "optB88-vdW": [-5.2, -1.9, 0.5], "RPBE": [-3.8, -0.6, 1.6], "range": [2.2, 1.9, 1.7], "range_without_RPBE": [1.3, 1.1, 1.0]}}, "backward": {"rev-vdW-DF2_zero_point_change_to_the_top_eV": -0.12, "rev-vdW-DF2_prefactor_over_the_top_at_300_°C_per_s": "2.3e+12", "log10_rate_constant_per_s": {"rev-vdW-DF2": [9.8, 10.3, 10.6], "r²SCAN+rVV10": [9.8, 10.3, 10.6], "optB88-vdW": [9.7, 10.2, 10.5], "RPBE": [8.7, 9.4, 9.8], "range": [1.1, 0.9, 0.8], "range_without_RPBE": [0.1, 0.1, 0.1]}}}, "in_rev-vdW-DF2": {"apart": {"MoNF2*": "Mo to 4 Mo; F to 1 Mo (×2); N to 1 Mo", "H*": "H to 4 Mo", "MoNF*": "Mo to 4 Mo; N to 2 Mo", "HF*": "F to 1 Mo"}, "along_the_path": {"before": {"eV_against_the_top_on_the_structures_mesh": -1.57, "parting_Mo1–F2_Å": 2.03, "forming_F2–H5_Å": 2.79, "bonded": "Mo to 4 Mo; F to 1 Mo; N to 2 Mo; H to 5 Mo"}, "top": {"eV_against_the_top_on_the_structures_mesh": 0.0, "parting_Mo1–F2_Å": 3.13, "forming_F2–H5_Å": 1.13, "bonded": "Mo to 4 Mo; F to 1 Mo; N to 2 Mo"}, "after": {"eV_against_the_top_on_the_structures_mesh": -0.02, "parting_Mo1–F2_Å": 3.18, "forming_F2–H5_Å": 1.0, "bonded": "Mo to 4 Mo; F to 1 Mo; N to 2 Mo"}}, "at_the_top": {"bonds_to_the_slab_Å": {"Mo1–Mo(s)": [2.45, 2.59, 2.98, 3.13], "F2–Mo(s)": [2.29], "N4–Mo(s)": [2.07, 2.1]}, "own_bonds_Å": {"Mo1–F3": 1.89, "Mo1–N4": 1.83, "F2–H5": 1.13}, "bader_charge_e": -1.04, "bader_charges_e": {"Mo1": 1.18, "F2": -0.71, "F3": -0.64, "N4": -1.17, "H5": 0.3}, "work_function_eV": {"clean": 4.15, "with_it": 4.99}, "d_band_centre_of_the_bonded_atoms_when_clean_eV": -0.3, "largest_move_of_a_slab_atom_Å": 0.21, "wavenumbers_cm-1": "409i 87 94 100 151 177 189 194 318 454 483 514 627 744 832", "structure_Å": "Mo1 0.00 0.00 1.50; F2 1.74 -2.60 1.69; F3 0.92 0.14 3.15; N4 -1.82 -0.10 1.32; H5 2.36 -3.25 1.01; Mo(s) -2.16 -1.49 -0.21; Mo(s) 0.80 1.41 -0.33; Mo(s) -2.09 1.29 -0.19; Mo(s) 0.79 -1.76 -0.22"}}, "run_times": ["a search for a fragment's poses with the learned potential PET-MAD (112 atoms): 677 s on 16 vCPUs (AMD EPYC).", "a search for a step's saddles with the learned potential PET-MAD (113 atoms): 2,047 s on 16 vCPUs (AMD EPYC).", "rev-vdW-DF2 search for a saddle and its ends in our DFT code, with the learned potential PET-MAD choosing the steps, 2 runs (113 atoms): 1,290 to 2,844 s each on 16 vCPUs (AMD EPYC, Intel Xeon).", "rev-vdW-DF2 relaxation of a slab in our DFT code (108 atoms): 56 s on 16 vCPUs (AMD EPYC).", "rev-vdW-DF2 single point on a slab in our DFT code, with a search for lower electronic states, 3 runs (108 to 113 atoms): 31 to 1,487 s each on 16 vCPUs (AMD EPYC, Intel Xeon).", "r²SCAN+rVV10 single point on a slab in our DFT code, with a search for lower electronic states, 2 runs (108 to 113 atoms): 227 to 293 s each on 16 vCPUs (AMD EPYC).", "optB88-vdW single point on a slab in our DFT code, with a search for lower electronic states, 2 runs (108 to 113 atoms): 81 to 95 s each on 16 vCPUs (AMD EPYC, Intel Xeon).", "RPBE single point on a slab in our DFT code, with a search for lower electronic states, 2 runs (108 to 113 atoms): 75 to 122 s each on 16 vCPUs (AMD EPYC, Intel Xeon).", "searches for saddles and their ends with a learned potential, and not DFT (113 atoms): 15 s on one shared H100.", "rev-vdW-DF2 force constants of an adsorbate by finite differences in our DFT code (113 atoms): 738 s on 16 vCPUs (Intel Xeon)."]}